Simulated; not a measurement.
{"formula": "As2Te3", "space_group": "C2/m", "property": "pair of antisites", "of": {"defect": "As and Te on each other's sites", "charge": 0}, "method": {"name": "r²SCAN+rVV10 supercell, relaxed in a fixed cell", "program": "dft", "known_error": "It wasn't checked against measurement; in seven tests a larger cell changed it by up to 0.34 eV, and may change it by more where the two atoms aren't neighbours or leave their sites."}, "notes": ["Two nearby atoms of unlike elements, from among As and Te, were exchanged in a supercell of 60 atoms that repeats every 12.1 Å, and all atoms were relaxed in the fixed cell.", "Only the neutral defect was calculated, though in a crystal with a gap a charged one may cost less.", "An element's sites are numbered in the order in which the structure lists them.", "The values leave out spin–orbit coupling.", "The remaining notes are on the crystal's structure and ground state.", "Without spin–orbit coupling, a narrow gap in r²SCAN+rVV10 of a compound of Sb, Te, Hg or Tl can be too wide as well as too narrow.", "With spin–orbit coupling a gap in r²SCAN+rVV10 is usually too narrow, so it needn't be nearer the real one than the gap without."], "structure": {"cell": {"a": 14.624, "b": 4.022, "c": 9.994, "beta": 94.77}, "sites": [["As", "4i", 0.1179, 0, 0.4386], ["As", "4i", 0.295, 0, 0.8586], ["Te", "4i", 0.1284, 0, 0.9681], ["Te", "4i", 0.2787, 0, 0.336], ["Te", "4i", 0.465, 0, 0.712]], "relaxed_in": "r²SCAN+rVV10", "starting_structure": "a measured one from the Crystallography Open Database"}, "values": {"energy_to_exchange_two_nearby_atoms_eV": 0.59}, "ground_state": {"method": "r²SCAN+rVV10", "program": "dft", "energy_above_hull_meV_per_atom": 0, "magnetic_order": "none"}, "notes_on_the_results": {"notes": ["The cheapest pair is As1–Te3 (2.73 Å), whose exchange takes 0.59 eV.", "The mean distance to the atoms that were nearest to each site goes from 2.70 to 2.83 Å with Te on As1's site (2 Te and 1 As, which end at 2.68 to 2.96 Å) and from 2.82 to 2.61 Å with As on Te3's site (1 Te and 2 As, which end at 2.53 to 2.68 Å).", "The crystal's gap in r²SCAN+rVV10 is 0.53 eV, and the swap leaves no level deep in it, and no free electrons or holes.", "A learned potential (PET-OMat) gave DFT its first guesses, and found no other low minimum by pushing the atoms around this pair, leaving aside any in which it goes back. Also relaxed: As1–Te2 (2.64 Å), 0.06 eV higher; As1–Te1 (5.20 Å), 0.10 eV higher; As2–Te3 (2.99 Å), 0.16 eV higher; As2–Te1 (2.82 Å), 0.16 eV higher; As2–Te2 (2.94 Å), 0.16 eV higher; As2–Te1 (2.75 Å), 0.19 eV higher; As1–Te1 (4.72 Å), 0.22 eV higher; As1–Te1 (5.28 Å), 0.23 eV higher."]}, "run_times": {"this_property": ["The learned potential PET-OMat, relaxations of a supercell with an antisite pair (60 atoms, 9 defect positions): 45 s on 16 vCPUs (AMD EPYC).", "r²SCAN+rVV10 relaxation in a fixed cell, 8 runs (60 atoms, 9 k-points): from 48 s to 2.7 min (both of those: 5 steps) on 16 vCPUs, summing to 12 min.", "r²SCAN+rVV10 relaxation in a fixed cell, 2 runs (60 atoms, 9 k-points, 6 steps): 6 to 7 s each on one H100 GPU.", "r²SCAN+rVV10 single point, 15 runs (60 atoms): from 60 s to 1.9 min (both of those: 9 k-points, spin-polarised) on 16 vCPUs, summing to 18 min.", "r²SCAN+rVV10 single point, 6 runs (60 atoms): from 5 s to 6 s (both of those: 9 k-points, spin-polarised) on one H100 GPU, summing to 31 s.", "r²SCAN+rVV10 single point, 2 runs (10 atoms): 26 s (54 k-points) and 48 s (162 k-points) on 4 vCPUs.", "Together these used 8.3 vCPU-hours and 44 s of an H100.", "Its runs, timed or not, include those on the perfect crystal."]}}